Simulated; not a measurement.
{"formula": "InSiS3", "space_group": "C2/m", "property": "point defect", "of": {"defect": "O on S's site", "site": ["S", "4i", 0.3091, 0, 0.1141]}, "method": {"name": "r²SCAN+rVV10 supercell at one k-point, searched from several starting structures in PBEsol, corrected for its size, and set against HSE06's band edges", "program": "VASP 6.6.1, with our DFT code for the band edges and the permittivity, and pydefect 0.10.1 for the correction"}, "notes": ["Charges from +2 to −2 were calculated, in a supercell of 50 atoms whose images lie 10.3 Å apart. There, at one mean-value k-point, away from Γ, VASP relaxed 19 defect structures with PBEsol, and then, with r²SCAN+rVV10, the best at each charge that the defect held. A relaxation stops, often at its first step in the second functional, once it is predicted to gain under 4 meV more in the first or 8 meV in the second, and that gain is counted. One that runs out of steps may have up to 50 meV left. The size correction (after Kumagai and Oba) uses a static permittivity of 7.3 to 14.6 by axis. Of three sites it is on the one that is lowest at a charge of 0, by 0.05 and 0.11 eV in PBEsol. Its other charges were started only there, and on another site its levels may differ.", "An electron that might trap itself beside it wasn't sought. Only the nearest neighbours are listed, so longer bonds may be left out.", "The remaining notes are on the crystal's structure and ground state.", "The gap in r²SCAN+rVV10 is typically 20 to 30% too narrow, by our tests."], "caution": "Some of these results are doubtful; see the notes after them.", "structure": {"cell": {"a": 11.987, "b": 3.532, "c": 10.344, "beta": 91.49}, "sites": [["In", "4i", 0.0937, 0, 0.082], ["Si", "4i", 0.3942, 0, 0.2956], ["S", "4i", 0.1464, 0, 0.5897], ["S", "4i", 0.3091, 0, 0.1141], ["S", "4i", 0.4303, 0, 0.7359]], "relaxed_in": "r²SCAN+rVV10", "starting_structure": "a calculated one from the Alexandria database"}, "values": {"host_band_gap_eV": 2.29, "stable_charges": null, "transition_levels": [{"charges": "+2/0", "above_valence_band_eV": null, "below_conduction_band_eV": null}], "formation_energy_with_fermi_level_at_valence_band_top_eV": {"+2": null, "0": 1.06}, "formation_energy_with_fermi_level_in_mid_gap_eV": 1.06, "growth_for_these_energies": {"favours_the_defect": "most", "chemical_potentials_from_elements_at_0_K_eV": {"O": -4.49, "S": -1.04}, "in_equilibrium_with": ["the phases into which the crystal would decompose, in its place", "solid SiS₂ from the Materials Project", "solid SiO₂ from the Materials Project"]}}, "ground_state": {"method": "r²SCAN+rVV10", "program": "our DFT code", "energy_above_hull_meV_per_atom": 61, "magnetic_order": "none"}, "notes_on_the_results": {"notes": ["Aligned by the mean electrostatic potential, HSE06's valence-band top lies 0.25 eV below r²SCAN+rVV10's, and its conduction-band bottom 0.20 eV above r²SCAN+rVV10's, whose gap is 1.84 eV with the supercell's settings. Unless it is said below, a deep level stays put while those edges move, so its depth changes by that edge's shift.", "A charge between +2 and 0 may be stable too.", "At a charge of 0, it has 1 Si at 1.61 Å, where S had 1 Si at 2.11 Å, and lies 0.4 Å off the site. At a charge of +2, it has 1 Si at 1.62 Å, where S had 1 Si at 2.11 Å, and lies 0.4 Å off the site, and one In atom has moved 0.8 Å towards the defect's site. At a charge of −2, it has 1 Si at 1.61 Å, where S had 1 Si at 2.11 Å, and lies 0.6 Å off the site, and one In atom has moved 0.9 Å towards the defect's site.", "These energies put the crystal 60 meV per atom above its competing phases of other formulas, so it is taken as level with them, which narrows the chemical potentials' range or fixes them.", "The following capture's numbers are only for information, and aren't settled, since one of its two states is never stable. At a charge of +1 the defect can capture an electron from the conduction-band bottom, which frees 1.79 eV. The atoms then move, by 3.9 amu^½ Å in mass-weighted distance, and give 0.56 eV to phonons, so the emission peaks at 1.23 eV. Of that relaxation, 0.11 eV is the correction for the cell's size, mostly for the ions' polarisation beyond it. The motion and its forces are only those within the cell. By the forces that set off that motion, the phonons' mean energy is 26 meV, and so the Huang–Rhys factor is 22. That makes the band 0.28 eV wide at half its height in the cold, and 0.42 eV at 300 K. The two states' parabolas cross 0.67 eV up, which is the classical barrier to capture without light. Any error in HSE06's gap passes into these energies. This capture is at the level (+1/0), 0.49 eV above the valence-band top and 1.79 eV below the conduction-band bottom. That isn't among the levels above, since the state at a charge of +1 didn't come out stable. In that state the hole traps itself. It is shared by two In that were already bonded, and hold 24% and 17% of its orbital. Their bond lengthens from 2.84 to 3.18 Å. The first In's 5 bonds to S, of 2.67 to 2.84 Å, shorten by between 0.04 and 0.12 Å.", "The last two holes at a charge of +2 were also put into the perfect crystal, with their distortion, and relaxed as the defect was. Their level there is 0.13 eV above the valence-band top. The defect's own level can't be set directly against that, since its size correction puts the whole charge at the guest. With the guest and the pair corrected as two point charges instead, the defect binds each hole 0.30 eV more deeply than the perfect crystal does. The crystal may also hold a deeper pair of another kind, which wasn't sought. The last two electrons at a charge of −2 were also put into the perfect crystal, with their distortion, and relaxed as the defect was. Their level there is 2.12 eV above the valence-band top. The defect's own level can't be set directly against that, since its size correction puts the whole charge at the guest. With the guest and the pair corrected as two point charges instead, the defect binds each electron 0.10 eV less deeply than the perfect crystal does. The crystal may also hold a deeper pair of another kind, which wasn't sought.", "These further numbers aren't settled. With a calculated band mass of 1.2 free-electron masses, a hydrogen-like model would bind the hole at a charge of −1 by roughly 0.5 eV, though it doesn't hold for so tight an orbit.", "At a charge of −2 the last two electrons are bound hardly more deeply, if at all, than a pair that the perfect crystal holds by itself. So they may well be the host's, and that charge isn't counted. Whether a charge more negative than 0 is stable isn't known, since that turns on an energy that this method can't give.", "These numbers aren't settled, and are only for information. With the Fermi level at the valence-band top, the formation energy came out at 5.45 eV at a charge of −2. Counted from the valence-band top, the runs put the level (0/−2) at 2.19 eV.", "With the Fermi level at the valence-band top, the formation energy is 0.57 eV at a charge of +1. By these runs that charge is never stable.", "O₂ is taken as no richer than at 1000 K and 1 bar, and all else is at 0 K. No growth is in equilibrium with so unstable a crystal. Its own atoms' chemical potentials are on average 0.06 eV higher than those that are used, and one element's may be many times that, which would shift the formation energies, but not the levels.", "With two or more holes, this defect may have a lower structure than the search found, since the atoms around it can then bond or move in more ways than were tried. So the values that this is likeliest to change aren't given, and the others are for the structures that were found.", "The remaining notes are on the crystal's structure and ground state.", "The crystal lies 61 meV per atom above another structure of this formula, one built by analogy with a form of InSiTe₃, in space group P-31m."], "on_the_method": {"known_error": "This sort of defect wasn't checked systematically, but donors' levels deeper than 0.1 eV were 0.4 eV from measured ones on average, and anion vacancies' 0.6 eV; formation energies were 0.5 eV off for Schottky and Frenkel pairs, nearly all in halides, and a like calculation of neutral oxygen vacancies was 0.8 eV off."}}, "run_times": {"this_property": ["Our DFT code, r²SCAN single point, 2 runs (10 atoms): 8 s (60 k-points) and 14 s (192 k-points) on 4 vCPUs (AMD EPYC).", "Our DFT code, r²SCAN single point with band energies (10 atoms, 60 k-points, bands at 105 k-points): 8 s on 16 vCPUs (AMD EPYC).", "Our DFT code, r²SCAN single point with band energies, 2 runs (10 atoms, 60 k-points): 9 s (bands at 44 k-points) and 11 s (bands at 33 k-points) on 4 vCPUs (AMD EPYC).", "Our DFT code, HSE06 single point with band energies (10 atoms, 60 k-points, bands at 6 k-points): 86 s on 16 vCPUs (AMD EPYC).", "Our DFT code, r²SCAN single point with band energies (10 atoms, 96 k-points, bands at 4 k-points): 14 s on 4 vCPUs (Intel Xeon).", "Our DFT code, r²SCAN DFPT Γ-point phonons, permittivity and Born charges with their ground state (10 atoms, 80 k-points, further k-points of its own for the field's response): 22 s on 16 vCPUs (AMD EPYC).", "pydefect, finite-size charge corrections, 39 runs: 2 to 4 s each on 4 vCPUs, summing to 89 s.", "Its runs, timed or not, include those on the perfect crystal, and any on an element, but not those behind its hull of competing phases."]}}